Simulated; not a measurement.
{"formula": "Ti3V2W(PO4)6", "space_group": "R3", "property": "band gap and magnetic moments under pressure", "method": {"name": "r²SCAN+U (U = 1.4 eV on Ti, 1 eV on V and 3 eV on W), from cells of slightly less and more volume with the shape and atoms relaxed, at 0 K", "program": "dft", "known_error": "In our tests of r²SCAN on nine mostly stiff crystals without moments, the gap's dE/d ln V was on average 1.0 eV from the measured one and its dE/dP 7 meV per GPa, though a soft crystal's error per GPa can be many times that, and those tests say nothing of a magnet's slopes."}, "notes": ["The slopes leave out spin–orbit coupling, which can change them.", "The remaining notes are on the crystal's structure and ground state.", "The gap in r²SCAN+U may be too narrow, but a U on Mo or W can also open a gap in a crystal that is really a metal.", "The magnetic orders were compared without spin–orbit coupling, which is strong on W, and can change which is lowest.", "r²SCAN+U can choose the wrong magnetic order, or give one to a crystal that really has none."], "caution": "Some of these results are doubtful; see the notes after them.", "values": {"gap_slope_with_pressure_meV_per_GPa": null, "gap_slope_with_log_volume_eV": null, "least_direct_gap_slope_with_log_volume_eV": null, "log_moment_slope_with_log_volume": 0.23, "hydrostatic_bulk_modulus_GPa": 132}, "structure": {"cell": {"a": 8.655, "c": 20.748}, "sites": [["Ti", "3a", 0, 0, 0], ["Ti", "3a", 0, 0, 0.2114], ["Ti", "3a", 0, 0, 0.5043], ["V", "3a", 0, 0, 0.3569], ["V", "3a", 0, 0, 0.8604], ["W", "3a", 0, 0, 0.7202], ["P", "9b", 0.0074, 0.7104, 0.1074], ["P", "9b", 0.0389, 0.3685, 0.2753], ["O", "9b", 0.0086, 0.1758, 0.2774], ["O", "9b", 0.0254, 0.8278, 0.1656], ["O", "9b", 0.0218, 0.8266, 0.7876], ["O", "9b", 0.1308, 0.4543, 0.3373], ["O", "9b", 0.1313, 0.6675, 0.7121], ["O", "9b", 0.1527, 0.4742, 0.2167], ["O", "9b", 0.1654, 0.4771, 0.5995], ["O", "9b", 0.1713, 0.6835, 0.1027]], "relaxed_in": "r²SCAN+U (U = 1.4 eV on Ti, 1 eV on V and 3 eV on W)", "starting_structure": "a calculated one from the Materials Project"}, "ground_state": {"method": "r²SCAN+U", "program": "dft", "energy_above_hull_meV_per_atom": 27, "band_gap_eV": 0.95, "band_gap_with_spin_orbit_eV": 0.95, "magnetic_order": "ferrimagnetic", "kind_of_order_is_decided_in_this_method": false}, "notes_on_the_results": {"notes": ["With 2% less and more volume (steps of 0.02 in ln V), and the shape and atoms relaxed, in the same magnetic order, the pressure changes by +2.71 and −2.57 GPa, which is a bulk modulus of 132 GPa. Each 1% of volume changes a by 0.25% and c by 0.50%.", "The r²SCAN+U gap changes by −4 meV when squeezed and by +17 meV when stretched. Those make no single slope. The squeezed side alone gives a dE/d ln V of 0.19 eV and the stretched side 0.87, and neither counts as a result.", "The least direct gap changes by +2 meV when squeezed and by +12 meV when stretched. Those make no single slope. The squeezed side alone gives a dE/d ln V of −0.08 eV and the stretched side 0.61, and neither counts as a result.", "The integral of the spin density's size, which is 0.28 μB per atom, changes by −0.48% when squeezed and by +0.44% when stretched, so d ln m/d ln V is 0.23. The net moment doesn't change.", "The remaining notes are on the crystal's structure and ground state.", "The lowest calculated mixture of competing phases rests on the fitted energy of W, with which that metal's compounds are usually off by 0.1 eV for each of its atoms, and seldom by over 0.3. Alloys and other metal-rich compounds of W are left out in r²SCAN+U, and one of them might lower the mixture.", "The magnetic order is undecided, since the lowest states are too close to rank with confidence."]}, "run_times": {"this_property": ["r²SCAN+U relaxation in a fixed cell, 5 runs (36 atoms, 98 k-points, spin-polarised): from 59 s (2 steps) to 3.0 min (8 steps) on 16 vCPUs (AMD EPYC), summing to 10 min.", "r²SCAN+U single point with band energies, 3 runs (36 atoms, 98 k-points, bands at 31 k-points, spin-polarised): 57 to 74 s each on 16 vCPUs (AMD EPYC), summing to 3.1 min.", "Together these used 3.6 vCPU-hours."]}}